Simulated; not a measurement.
{"formula": "Ag7TaS6", "space_group": "Cm", "property": "Bader charges", "method": {"name": "r²SCAN, with Bader's analysis of the density", "program": "our DFT code", "known_error": "In our tests on over 100 crystals, our DFT code's and VASP's mean charges of an element differed by 0.01 e in the median, and by about 0.3 e at most, in perchlorates, where our DFT code's match a calculation with all the electrons."}, "notes": ["Sites are numbered by element in the order of the structure's list, and are given only where an element's atoms differ by 0.05 e or more.", "A Bader charge is not an oxidation state: in a salt it's usually smaller, and in an alloy it also counts how the atoms share the space.", "Our own script averages the atoms' charges, and gives any maximum of the density on a bond between two like atoms of a non-metal or metalloid to those atoms.", "The values leave out spin–orbit coupling.", "The remaining notes are on the crystal's structure and ground state.", "r²SCAN puts Cu's and Ag's filled d levels too high, so such a compound's gap is typically 0.6 to 1.1 eV too narrow, and can close."], "values": {"mean_charges_e": {"Ag": 0.39, "Ta": 2.03, "S": -0.8}, "charges_of_unlike_sites_e": {"S1": -0.83, "S2": -0.86, "S3": -0.7, "S4": -0.72, "S5": -0.83}, "mean_basin_volumes_Å3": {"Ag": 19.7, "Ta": 13.7, "S": 24.5}}, "structure": {"cell": {"a": 13.095, "b": 7.384, "c": 7.445, "beta": 123.95}, "sites": [["Ag", "2a", 0, 0, 0], ["Ag", "4b", 0.0056, 0.2128, 0.3476], ["Ag", "4b", 0.15, 0.229, 0.8119], ["Ag", "4b", 0.2907, 0.2917, 0.6239], ["Ta", "2a", 0.52, 0, 0.0675], ["S", "2a", 0.382, 0, 0.1656], ["S", "2a", 0.4154, 0, 0.699], ["S", "2a", 0.7799, 0, 0.8889], ["S", "2a", 0.9891, 0, 0.5936], ["S", "4b", 0.1535, 0.2569, 0.2059]], "relaxed_in": "r²SCAN", "starting_structure": "a calculated one from the Alexandria database"}, "ground_state": {"method": "r²SCAN", "program": "our DFT code", "energy_above_hull_meV_per_atom": 16, "magnetic_order": "none"}, "notes_on_the_results": {"notes": ["The remaining notes are on the crystal's structure and ground state.", "The crystal's relaxation began in space group P1 with 14 atoms in the primitive cell, and ended within 0.03 Å of the higher symmetry of space group Cm.", "Another structure of this formula, one from the Materials Project in space group Pc, lies 8 meV per atom below the crystal."]}, "run_times": {"this_property": ["Our DFT code, r²SCAN single point with Bader charges (14 atoms, 5×5×5 k-mesh): 13 s on 16 vCPUs (AMD EPYC)."]}}